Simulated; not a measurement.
{"formula": "IrPt2Cu", "space_group": "Cmmm", "property": "relaxed structure and formation energy", "method": {"name": "r²SCAN", "program": "dft", "known_error": "On alloys and other crystals with few anions or none in our tests, it missed measured formation enthalpies by 0.05 eV per atom and volumes by 1.5% on average. Its competing phases and elements may have used any of our builds. Put on one zero, their energies agreed within 0.13 meV per atom in nine of ten, but about one magnetic run in fifty ended in another state."}, "notes": ["A learned potential took the relaxation's first steps, and DFT finished it. No distortion of lower symmetry was looked for, except any that an order of spins or orbitals brings, so the crystal may be unstable against one.", "The values with spin–orbit coupling rest on a further run, with no atom moved. All the others leave it out.", "The hull is built from a list of measured and predicted phases of these elements, in the same method. Most of those were relaxed by a learned potential and then loosely by DFT, which in a few left the potential's cell as it was.", "In our tests the cohesive energies of 22 transition metals missed by 0.4 eV per atom on average, and a compound carries its elements' errors in proportion.", "The states at the Fermi level are averaged over about 0.1 eV.", "The formation energy is relative to fcc Ir, fcc Pt and fcc Cu.", "Our list of phases has no other structure of this formula, so none was compared."], "values": {"formation_energy_eV_per_atom": -0.076, "energy_above_hull_meV_per_atom": 40, "cohesive_energy_eV_per_atom": 5.67, "band_gap_eV": 0.0, "states_at_fermi_level_per_eV_per_atom": 0.68, "unenhanced_sommerfeld_coefficient_mJ_per_K2_per_mol_of_atoms": 1.6, "density_g_per_cm3": 18.93, "volume_Å3_per_atom": 14.16, "magnetic_order": "none", "formation_energy_with_spin_orbit_eV_per_atom": -0.075, "band_gap_with_spin_orbit_eV": 0.0, "states_at_fermi_level_with_spin_orbit_per_eV_per_atom": 0.69, "dimensions_of_bonding": 3, "is_polar": false, "nearest_neighbours_Å": {"Ir–Cu": 2.71, "Pt–Pt": 2.71}, "neighbours": {"Ir": "2 Cu at 2.71 Å, 2 Ir at 2.71 Å and 8 Pt at 2.72 Å [cuboctahedron]", "Pt": "4 Pt at 2.71 Å, 4 Ir at 2.72 Å and 4 Cu at 2.72 Å [cuboctahedron]", "Cu": "2 Ir at 2.71 Å, 2 Cu at 2.71 Å and 8 Pt at 2.72 Å [cuboctahedron]"}, "lowest_mixture_of_other_formulas": [{"formula": "Pt3Cu", "space_group": "Cmmm", "share_of_atoms": 0.5, "formation_energy_eV_per_atom": -0.141, "structure_is_from": "Alexandria"}, {"formula": "PtCu", "space_group": "R-3m", "share_of_atoms": 0.25, "formation_energy_eV_per_atom": -0.184, "structure_is_from": "the Materials Project"}, {"formula": "Ir", "share_of_atoms": 0.25}], "energy_above_that_mixture_meV_per_atom": 40}, "structure": {"cell": {"a": 5.413, "b": 7.715, "c": 2.713}, "sites": [["Ir", "2a", 0, 0, 0], ["Pt", "4f", 0.25, 0.25, 0.5], ["Cu", "2b", 0.5, 0, 0]], "relaxed_in": "r²SCAN", "before_relaxation": {"source": "a calculated one from the Alexandria database", "space_group": "Cmmm", "cell": {"a": 5.464, "b": 7.804, "c": 2.736}, "sites": [["Ir", "2a", 0, 0, 0], ["Pt", "4f", 0.25, 0.25, 0.5], ["Cu", "2b", 0.5, 0, 0]]}}, "notes_on_the_results": {"notes": ["No lower state came from starting with parallel or opposed spins."]}, "run_times": {"relaxation_and_ground_state": ["The learned potential PET-MAD, first guess at the structure, which DFT may not use (4 atoms): 16 s on 4 vCPUs (AMD EPYC).", "r²SCAN single point, 11 runs: from 7 s (4 atoms, 144 k-points, spin-polarised) to 28 s (8 atoms, 320 k-points, spin-polarised, light settings) on 4 vCPUs (AMD EPYC), summing to 2.5 min.", "r²SCAN relaxation (4 atoms, 704 k-points, 5 steps): 16 s on 4 vCPUs (AMD EPYC).", "r²SCAN relaxation (4 atoms, 3,456 k-points, 4 steps): 12 s on 16 vCPUs (AMD EPYC).", "r²SCAN single point with band energies (4 atoms, 768 k-points, bands at 553 k-points): 23 s on 4 vCPUs (AMD EPYC).", "r²SCAN single point with density of states (4 atoms, 2,592 k-points): 29 s on 4 vCPUs (AMD EPYC).", "r²SCAN+SOC single point with density of states (4 atoms, 2,592 k-points): 26 s on 16 vCPUs (AMD EPYC).", "Together these used 26 vCPU-minutes."]}}